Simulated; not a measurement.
{"formula": "CsUCl4", "space_group": "C2/c", "property": "phonon spectrum", "method": {"name": "harmonic phonons by finite displacements in r²SCAN+U", "program": "The DFT code for the forces and phonopy 4.13 for the interpolation, with our own scripts for the force constants and sums", "known_error": "In our tests of r²SCAN on magnetic insulators, mostly with a U, the highest optical frequency at Γ, without any longitudinal shift, was typically 1% from the measured one and at worst 35% (17 crystals), and the entropy, which lacks the spins' part, up to 22% too low (4)."}, "notes": ["The force constants are from frozen waves at 6 distinct wavevectors, on a superlattice that is at least 13 Å across.", "The LO–TO splitting is from Born charges and ε∞ found by perturbation theory with PBEsol+U, on the crystal as relaxed in PBEsol+U, with a U of 4 eV on uranium, so the longitudinal modes and the highest frequency are less sure than the rest.", "The sums over the modes are given whether or not the crystal survives to each temperature, and leave out anharmonicity, thermal expansion and the spins' part.", "An instability between the calculated wavevectors could be missed, as could a weak one to a uniform strain.", "The Debye temperature is that of a Debye spectrum with the same mean frequency, and can lie far from the usual one, which rests on the sound waves.", "The dispersion's lines are in the reciprocal axes of the conventional cell, and run from Γ up to the wave that doubles the primitive cell. A point with * is interpolated, which is least sure for the lowest branches, and can make a real mode imaginary. At ζ = 0 the longitudinal modes have their shift for that direction.", "Wavevectors q are in the reciprocal axes of the conventional cell. After ≡ comes the shortest equivalent one.", "The vibrations are calculated without spin–orbit coupling, which can shift them with such heavy atoms.", "The remaining notes are on the crystal's structure and ground state.", "The ground state's moments on uranium are the spins alone, without the orbital moments that spin–orbit coupling brings. The real moments on uranium, and their order, may be quite different, or they may vanish.", "The ground state's two gaps alone don't show whether spin–orbit coupling has inverted the bands.", "In our tests on UO₂, CeO₂ and CeF₃, the gap in r²SCAN+U was about 1 to 3 eV too narrow (against the measured gaps in Chen and Kaltsoyannis, J. Phys. Chem. C 126, 11426, 2022; Lukens et al., Chemical Science, 2023; and Itoh et al., Journal of Luminescence, 2009).", "r²SCAN+U can choose the wrong magnetic order, or give one to a crystal that really has none."], "caution": "Some of these results are doubtful; see the notes after them.", "values": {"has_imaginary_modes": null, "highest_frequency_cm-1": 255, "optical_frequencies_at_gamma_cm-1": [37, 38, 54, 57, 62, 63, 64, 66, 68, 81, 103, 111, 113, 113, 122, 125, 140, 146, 147, 147, 149, 151, 173, 178, 179, 184, 189, 212, 212, 215, 223, 223, 255], "frequencies_at_zone_boundary_cm-1": {"q = (1, 0, 0) ≡ (0, 1, 0)": [9, 20, 34, 36, 36, 50, 52, 55, 64, 64, 68, 68, 87, 103, 111, 113, 113, 124, 127, 141, 145, 148, 149, 152, 155, 168, 178, 178, 184, 196, 213, 213, 219, 221, 242, 255], "q = (1/2, 1/2, 0)": [18, 22, 32, 35, 39, 42, 53, 61, 63, 64, 68, 71, 81, 104, 111, 113, 113, 121, 127, 141, 145, 148, 150, 151, 155, 172, 177, 178, 184, 190, 209, 215, 224, 224, 243, 255], "q = (1/2, 1/2, 1/2)": [28, 32, 32, 40, 42, 49, 54, 56, 58, 63, 73, 76, 96, 96, 118, 119, 128, 128, 133, 133, 139, 142, 144, 147, 162, 162, 171, 179, 186, 187, 214, 216, 217, 224, 227, 231], "q = (1, 0, 1/2) ≡ (0, 1, 1/2)": [29, 29, 37, 37, 45, 45, 51, 51, 63, 63, 75, 75, 96, 96, 119, 119, 129, 129, 132, 132, 141, 141, 146, 146, 163, 163, 175, 175, 187, 187, 212, 212, 224, 224, 227, 227], "q = (0, 0, 1/2)": [36, 36, 37, 37, 38, 38, 57, 57, 62, 62, 73, 73, 96, 96, 118, 118, 128, 128, 132, 132, 138, 138, 142, 142, 168, 168, 176, 176, 186, 186, 211, 211, 217, 217, 235, 235]}, "dispersion_cm-1": {"(ζ, 0, 0)": {"ζ = 0": [0, 0, 0, 37, 38, 54, 57, 62, 63, 64, 68, 75, 81, 104, 111, 113, 113, 122, 125, 140, 146, 147, 149, 151, 159, 173, 178, 179, 184, 189, 212, 213, 223, 223, 239, 255], "ζ = 1/2*": [18, 23, 33, 35, 36, 43, 55, 57, 62, 67, 68, 71, 82, 104, 111, 113, 113, 121, 127, 141, 145, 148, 150, 151, 154, 174, 175, 178, 185, 188, 209, 215, 223, 230, 237, 255], "ζ = 1": [9, 20, 34, 36, 36, 50, 52, 55, 64, 64, 68, 68, 87, 103, 111, 113, 113, 124, 127, 141, 145, 148, 149, 152, 155, 168, 178, 178, 184, 196, 213, 213, 219, 221, 242, 255]}, "(0, ζ, 0)": {"ζ = 0": [0, 0, 0, 37, 38, 54, 57, 63, 64, 66, 68, 70, 81, 103, 111, 113, 113, 123, 125, 140, 146, 147, 149, 151, 154, 173, 178, 179, 184, 189, 212, 213, 215, 223, 244, 255], "ζ = 1/2*": [6, 13, 24, 35, 38, 52, 54, 62, 63, 64, 67, 69, 85, 103, 111, 113, 113, 123, 126, 141, 145, 147, 149, 151, 155, 170, 178, 179, 184, 192, 212, 213, 217, 223, 243, 255], "ζ = 1": [9, 20, 34, 36, 36, 50, 52, 55, 64, 64, 68, 68, 87, 103, 111, 113, 113, 124, 127, 141, 145, 148, 149, 152, 155, 168, 178, 178, 184, 196, 213, 213, 219, 221, 242, 255]}, "(0, 0, ζ)": {"ζ = 0": [0, 0, 0, 37, 38, 54, 57, 62, 63, 64, 66, 68, 81, 103, 111, 113, 122, 125, 140, 141, 146, 147, 149, 151, 163, 173, 178, 179, 184, 189, 212, 212, 215, 223, 223, 255], "ζ = 1/4*": [16, 20, 32, 37, 52, 54, 55, 58, 60, 61, 65, 68, 79, 108, 117, 119, 127, 130, 132, 133, 140, 142, 146, 148, 165, 174, 175, 178, 185, 187, 211, 212, 216, 221, 227, 246], "ζ = 1/2": [36, 36, 37, 37, 38, 38, 57, 57, 62, 62, 73, 73, 96, 96, 118, 118, 128, 128, 132, 132, 138, 138, 142, 142, 168, 168, 176, 176, 186, 186, 211, 211, 217, 217, 235, 235]}}, "density_of_states": {"bin_width_cm-1": 20, "percent_of_modes": [1, 10, 12, 10, 2, 7, 14, 12, 9, 6, 7, 8, 2]}, "mean_frequency_cm-1": 125, "mean_frequency_by_element_cm-1": {"Cs": 50, "U": 88, "Cl": 153}, "debye_temperature_of_the_mean_frequency_K": 240, "widest_gap_cm-1": 13, "branch_groups": [{"branches": 30, "range_cm-1": [0, 196], "kinetic_energy_percent": {"Cl": 61, "Cs": 20, "U": 19}}, {"branches": 6, "range_cm-1": [209, 255], "kinetic_energy_percent": {"Cl": 93}}], "zero_point_energy_meV_per_atom": 23.2, "vibrational_free_energy_meV_per_atom": {"50 K": 22, "100 K": 15, "200 K": -13, "298 K": -52, "600 K": -215, "1000 K": -491}, "vibrational_entropy_J_per_K_mol_atoms": {"50 K": 8.2, "100 K": 18.6, "200 K": 33.2, "298 K": 42.7, "600 K": 59.7, "1000 K": 72.4}, "isochoric_heat_capacity_J_per_K_mol_atoms": {"50 K": 11.1, "100 K": 18.7, "200 K": 23.0, "298 K": 24.0, "600 K": 24.7, "1000 K": 24.9}, "isochoric_specific_heat_at_298_K_J_per_g_K": 0.281, "mean_on_site_force_constant_N_per_m": {"Cs": 22, "U": 154, "Cl": 55}, "rms_displacement_along_one_axis_at_298_K_Å": null, "rms_displacement_along_one_axis_at_0_K_Å": null, "rms_displacement_by_axis_at_298_K_Å": null}, "structure": {"cell": {"a": 8.591, "b": 14.735, "c": 6.868, "beta": 103.05}, "sites": [["Cs", "4e", 0, 0.1466, 0.25], ["U", "4e", 0, 0.499, 0.25], ["Cl", "8f", 0.0829, 0.3509, 0.5252], ["Cl", "8f", 0.2358, 0.0483, 0.9271]], "relaxed_in": "r²SCAN+U (U = 1 eV on uranium)", "starting_structure": "a calculated one from the Alexandria database"}, "ground_state": {"method": "r²SCAN+U", "program": "dft", "energy_above_hull_meV_per_atom": 65, "magnetic_order": "ferromagnetic", "kind_of_order_is_decided_in_this_method": false}, "notes_on_the_results": {"notes": ["The optical frequencies at Γ are without the shift of the longitudinal modes, which takes none above the highest.", "The zone's boundary is listed only where a wave doubles the cell. The softest mode there has 48% of its kinetic energy on U, 27% on Cl and 25% on Cs, and moves the atoms mostly along a.", "A mode at Γ or on the zone's boundary is too soft, beside the calculation's noise, to be sure of its frequency or that it's real, so the displacements are unsettled and may be far off, and the sums at 50 to 200 K are less sure than the rest.", "The forces are those of its calculated ferromagnetic order at 0 K.", "The remaining notes are on the crystal's structure and ground state.", "The magnetic order is undecided, since the lowest states are too close to rank with confidence."]}, "run_times": {"this_property": ["r²SCAN+U single point, 85 runs (spin-polarised): from 2.9 min (12 atoms, 192 k-points) to 42 min (24 atoms, 96 k-points) on 16 vCPUs, summing to 28 h.", "PBEsol+U single point, 4 runs (12 atoms, spin-polarised): from 37 s to 3.0 min (both of those: 16 k-points, light settings) on 4 vCPUs (Intel Xeon), summing to 6.5 min.", "PBEsol+U single point, 3 runs (12 atoms, spin-polarised): from 92 s (24 k-points) to 3.8 min (108 k-points) on 16 vCPUs, summing to 7.2 min.", "PBEsol+U search for the lowest filling of the orbitals, 2 runs (12 atoms, 6 k-points, spin-polarised, light settings): 1.8 to 3.9 min each on 4 vCPUs (Intel Xeon).", "PBEsol+U relaxation (12 atoms, 48 k-points, spin-polarised, 13 steps): 7.0 min on 16 vCPUs (Intel Xeon).", "PBEsol+U single point with band energies, 2 runs (12 atoms, 108 k-points, spin-polarised): 40 s (bands at 57 k-points) and 53 s (bands at 114 k-points) on 16 vCPUs (Intel Xeon).", "PBEsol+U DFPT permittivity and Born charges with their ground state (12 atoms, 108 k-points, 896-point k-mesh for the field's response in a reduced basis, 15,200-point k-mesh for the sum of the electric susceptibility, spin-polarised): 40 min on 32 vCPUs (Intel Xeon).", "phonopy, phonon spectrum and thermal properties from given force constants (12 atoms): 3 s on 4 vCPUs (AMD EPYC).", "phonopy, phonon density of states from given force constants (12 atoms): 2 s on 4 vCPUs (AMD EPYC).", "phonopy, phonon dispersion from given force constants (12 atoms): 1 s on 4 vCPUs (AMD EPYC).", "Together these used 479 vCPU-hours."]}}